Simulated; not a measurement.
{"formula": "(NH3)2·H2O", "space_group": "P2_1/c", "property": "refractive index and optical absorption", "method": {"name": "r²SCAN+rVV10 by independent particles, moved to HSE06's gap, without excitons, local fields, phonons or spin–orbit coupling", "program": "dft", "known_error": "In our tests on three crystals of molecules or rare-gas atoms the refractive index was 6 to 9% too high, partly because their relaxed cells are denser than the measured ones."}, "notes": ["The onsets rest on HSE06's gap, which is too narrow in such crystals, and leave out excitons, which lower a real edge and so take back much of that error, or reverse it. In our two tests, that gap lay 0.3 and 0.4 eV above the measured edge of absorption.", "The remaining notes are on the crystal's structure and ground state.", "In a crystal of molecules, the gap in r²SCAN+rVV10 was typically 35 to 45% narrower than by G₀W₀ in our tests."], "caution": "The crystal's structure or ground state is in some doubt; see the notes after the results.", "structure": {"cell": {"a": 5.19, "b": 8.003, "c": 7.941, "beta": 90.05}, "sites": [["N", "4e", 0.2286, 0.0958, 0.3693], ["N", "4e", 0.2631, 0.6659, 0.4836], ["H", "4e", 0.0722, 0.0312, 0.3267], ["H", "4e", 0.089, 0.7041, 0.5275], ["H", "4e", 0.2347, 0.0827, 0.4972], ["H", "4e", 0.2508, 0.1992, 0.7957], ["H", "4e", 0.2623, 0.0017, 0.8406], ["H", "4e", 0.389, 0.0377, 0.3237], ["H", "4e", 0.3758, 0.6428, 0.5859], ["H", "4e", 0.343, 0.7662, 0.4249], ["O", "4e", 0.2798, 0.0851, 0.7477]], "relaxed_in": "r²SCAN+rVV10", "starting_structure": "a calculated one from the Materials Cloud three-dimensional crystals database, as copied in the data set Massive Atomic Diversity"}, "values": {"refractive_index_at_long_wavelengths": 1.47, "electronic_permittivity": 2.16, "refractive_index_at_589_nm": 1.48, "refractive_index_at_589_nm_by_polarisation": {"nearly perpendicular to the bc plane": 1.46, "at 3° from c": 1.47, "along b": 1.51}, "birefringence_at_long_wavelengths": 0.043, "birefringence_at_589_nm": 0.046, "abbe_number": 68, "onset_of_direct_absorption_at_1_per_μm_eV": 6.33, "onset_above_band_gap_eV": 0.03, "onset_of_direct_absorption_at_10_per_μm_eV": 7.44, "direct_absorption_at_589_nm_per_μm": 0, "efficiency_of_an_ideal_solar_cell_0.5_μm_thick_by_direct_absorption_percent": 0.0}, "ground_state": {"method": "r²SCAN+rVV10", "program": "dft", "energy_above_hull_meV_per_atom": 0, "magnetic_order": "none"}, "notes_on_the_results": {"notes": ["Every transition is moved up by 1.20 eV, which makes the least direct gap 6.29 eV, as in HSE06. That is also its band gap.", "The transition across r²SCAN+rVV10's least direct gap, at Γ, is allowed: its Kane energy 2|p|²/m is 2.01 eV, as a mean over polarisations.", "Some polarisation reaches 1 per μm at 6.29 eV, and at 7.27 eV all of them do, a spread of 0.97 eV. The first polarisation lies along b and the last at 26° from a, 90° apart.", "Up to 13 eV, the mean ε₂, smoothed by 0.1 eV, has a peak of 1.5 at 11.1 eV.", "The remaining notes are on the crystal's structure and ground state.", "The crystal's relaxation moved far from the starting structure."]}, "run_times": {"this_property": ["HSE06 single point with band energies (44 atoms, 16 k-points, bands at 4 k-points): 13 s on 16 vCPUs (AMD EPYC).", "r²SCAN+rVV10 single point with independent-particle optics (44 atoms, 54 k-points, 140 bands, k·p interpolation between the k-points): 23 s on 16 vCPUs (AMD EPYC).", "r²SCAN+rVV10 single point with independent-particle optics (44 atoms, 54 k-points, 1 k-point for the optics, 65 empty bands): 13 s on 16 vCPUs (AMD EPYC).", "Together these used 13 vCPU-minutes."]}}